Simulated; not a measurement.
{"formula": "Ag6AlSn", "space_group": "P4/mmm", "property": "orbital make-up of the electronic states", "method": {"name": "r²SCAN, with Löwdin's projections of the states", "program": "our DFT code", "known_error": "In our tests on 61 crystals, our DFT code and VASP agreed within 0.05 eV on a centre and 1 point on a share nine times in ten, but another choice of orbitals often changes a share by 10 to 60% of itself, and typically moves a centre by 0.1 eV, or by 0.3 for an early metal's d and 0.7 for a metal's p."}, "notes": ["Our DFT code projects the states on free atoms' orbitals, made orthogonal by Löwdin's method, and our own script averages over energy, so counts and shares are approximate.", "A shell's centre is the mean energy of the middle 80% of its filled states, over all its element's atoms, and its marks are the means around their 10% and 90% points. Its count includes its share of the bonds, so a formally empty shell has one too.", "Energies are from the Fermi level, and states are counted down to −12 eV, or −17 for Al 3p, Sn 5s and Sn 5p. A shell may have gaps between its marks, so its centre is a mean and needn't be a level. Weight in a distant band can pull a mark far out, and the centre too.", "Densities of states are of both spins, and are converged to about 5%, except beside narrow peaks and in dips. Those at the Fermi level are averaged over about 0.1 eV, so beside a steep edge they take in its tail.", "The rest of the states lies in shells that aren't named, such as most elements' outer s, or in no orbital, as between the atoms. Most metals' empty p shells aren't projected on, so their neighbours' counts and shares take in part of that weight.", "These states are calculated without spin–orbit coupling, which would split Sn 5p.", "The remaining notes are on the crystal's structure and ground state.", "r²SCAN puts grey tin, the reference for Sn, about 0.1 eV per atom too far below white tin, the metal (against the real difference in Mehl et al., arXiv:2010.07168). So a metal's formation energy can be about 0.1 eV too high for each Sn atom, as our fit to measured intermetallics also finds, with a wide scatter. That changes its energy above the hull only where elemental Sn is a competing phase."], "structure": {"cell": {"a": 4.133, "c": 8.303}, "sites": [["Ag", "1a", 0, 0, 0], ["Ag", "1b", 0, 0, 0.5], ["Ag", "4i", 0, 0.5, 0.2375], ["Al", "1c", 0.5, 0.5, 0], ["Sn", "1d", 0.5, 0.5, 0.5]], "relaxed_in": "r²SCAN", "starting_structure": "a calculated one from the Alexandria database"}, "values": {"filled_shells": {"Ag 4d": {"electrons_per_atom": 9.8, "centre_eV": -5.15, "lower_mark_eV": -6.3, "upper_mark_eV": -3.9}, "Al 3p": {"electrons_per_atom": 2.6, "centre_eV": -3.49, "lower_mark_eV": -6.6, "upper_mark_eV": -0.5}, "Sn 5s": {"electrons_per_atom": 1.7, "centre_eV": -7.45, "lower_mark_eV": -9.7, "upper_mark_eV": -1.9}, "Sn 5p": {"electrons_per_atom": 3.2, "centre_eV": -3.3, "lower_mark_eV": -6.5, "upper_mark_eV": -0.4}}, "states_at_the_fermi_level_per_eV_per_atom": 0.29, "mean_states_per_eV_per_atom_in_ranges_from_the_fermi_level": {"−1.5 to 0 eV": 0.33, "−0.3 to 0 eV": 0.31, "0 to 0.3 eV": 0.26, "0 to 1.5 eV": 0.26}, "shares_at_the_fermi_level_percent": {"Sn 5p": 28, "Al 3p": 21, "Ag 4d": 13, "Sn 5s": 3, "the rest": 34}, "states_at_the_fermi_level_per_eV_per_atom_of_its_element": {"Ag 4d": 0.051, "Al 3p": 0.49, "Sn 5s": 0.075, "Sn 5p": 0.64}}, "ground_state": {"method": "r²SCAN", "program": "our DFT code", "energy_above_hull_meV_per_atom": 56, "magnetic_order": "none"}, "notes_on_the_results": {"notes": ["Within 1.5 eV of the Fermi level the density of states, per eV and atom and averaged over about 0.1 eV, is highest (0.35) at −1.05 eV. Within 1.5 eV of the Fermi level it is lowest (0.24) at +1.20 eV."]}, "run_times": {"this_property": ["Our DFT code, r²SCAN single point with density of states (8 atoms, 405 k-points, 2,048-point k-mesh for the density of states): 12 s on 16 vCPUs (AMD EPYC)."]}}